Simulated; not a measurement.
{"material": "amorphous P₀.₇Sc₀.₃O₂.₂ on GaN", "family": "amorphous insulators on GaN and silicon carbide", "design": {"channel": "GaN", "host": "P", "guest": "Sc", "share": 0.3, "nitrogen": 0}, "what": "one periodic stack of amorphous P₀.₇Sc₀.₃O₂.₂ and GaN(0001), with two interfaces", "formula": "Ga120Sc11H18N120O88P25", "method": "Quenched from the melt with the learned potential PET-MAD, and partly relaxed in r²SCAN with the channel's inner planes held. The barriers use this stack's line-up, HSE06 edges for the channel, and dielectric-dependent PBE0 edges for the vibrating glass. The channel is two mirrored halves, whose backs are capped with hydrogen and face each other across a gap.", "check_against_measurements": {"summary": "Barriers for holes were compared with 18 photoemission values from three groups, mostly of simple oxides on GaN. A change of insulator within one group's values was 0.63 eV off, against 1.03 eV for predicting no change, but among the metal oxides alone it was hardly better than predicting no change. Barriers for electrons failed the same check (1.6 eV off, no better than no change), and oxynitrides, the interface's own dipole and the other properties are unchecked.", "properties": {"barrier for holes": {"bar": "missed, with an error in a change of 0.63 eV, where 0.5 was allowed and predicting no change gives 1.03", "least_change_taken_as_resolved": "0.65 eV"}}, "failed": {"barrier for electrons": "an error in a change of 1.63 eV, against a bar of 0.50 and 1.60 for predicting no change"}}, "known_limit": "Against 12 measured cases on GaN and SiC, ten of this method's conduction edges were within about 0.8 eV, as often high as low. MgO's was about 3 eV too low, and that of an oxide of Al and Ti 1.5 eV too high. So a change in the barrier for electrons between insulators was no better than predicting none.", "caveats": ["By our own rule, a cell is partly crystallised if its cations' strongest Bragg peak is over half a perfect crystal's. Glassy ones have 0.15 to 0.4 of it, and some lie between.", "The hybrid's gaps of these glasses can miss those of real films by about 2 eV either way. Silica's is 9.9 eV against a measured 8.9 (Afanas'ev and Stesmans, 2000), and MgO's barriers on GaN are 2.3 eV for holes and 0.1 for electrons, against a measured 1.2 and 2.8 (Supardan and colleagues, 2019)."], "quench_ps": 14.1, "partly_crystallised": false, "strongest_bragg_peak_of_the_cations": 0.265, "barriers_ev": {"electrons": 3.984, "holes": 1.94}, "r2scan_gap_at_one_k_point_ev": 1.787, "largest_force_left_ev_angstrom": 0.142, "structure_from_learned_potential": {"lattice_angstrom": [[9.567, 5.524, 0.0], [-9.567, 5.524, 0.0], [0.0, 0.0, 50.077]], "sites_fractional": [["Ga", 0.9976, 0.4952, 0.5635], ["Ga", 0.1644, 0.8305, 0.5576], ["Ga", 0.9981, 0.9958, 0.56], ["Ga", 0.1685, 0.3372, 0.5595], ["Ga", 0.3298, 0.6679, 0.5581], ["Ga", 0.3334, 0.1619, 0.5592], ["Ga", 0.4989, 0.4945, 0.5577], ["Ga", 0.6587, 0.8264, 0.5615], ["Ga", 0.501, 0.9992, 0.5572], ["Ga", 0.6647, 0.3276, 0.5607], ["Ga", 0.836, 0.6667, 0.5592], ["Ga", 0.8356, 0.1673, 0.564], ["N", 0.1606, 0.6607, 0.5472], ["N", 0.3316, 0.9961, 0.5458], ["N", 0.1669, 0.1669, 0.5487], ["N", 0.3354, 0.5028, 0.5466], ["N", 0.4997, 0.8319, 0.5465], ["N", 0.4998, 0.3288, 0.5465], ["N", 0.6659, 0.6644, 0.5482], ["N", 0.8282, 0.9947, 0.5497], ["N", 0.6716, 0.1661, 0.5472], ["N", 0.8306, 0.4959, 0.5487], ["N", 0.9986, 0.8326, 0.5453], ["N", 0.0008, 0.3313, 0.5479], ["Ga", 0.1647, 0.6648, 0.5084], ["Ga", 0.3329, 0.9995, 0.5076], ["Ga", 0.1666, 0.1667, 0.5088], ["Ga", 0.3332, 0.5002, 0.5079], ["Ga", 0.5006, 0.8333, 0.5079], ["Ga", 0.5006, 0.3323, 0.508], ["Ga", 0.6673, 0.6672, 0.5086], ["Ga", 0.8323, 0.0, 0.5097], ["Ga", 0.6689, 0.1676, 0.5086], ["Ga", 0.8334, 0.499, 0.5092], ["Ga", 0.9997, 0.8335, 0.5075], ["Ga", 0.9993, 0.3331, 0.5092], ["N", 0.0, 0.5, 0.4956], ["N", 0.1667, 0.8333, 0.4956], ["N", 0.0, 0.0, 0.4956], ["N", 0.1667, 0.3333, 0.4956], ["N", 0.3333, 0.6667, 0.4956], ["N", 0.3333, 0.1667, 0.4956], ["N", 0.5, 0.5, 0.4956], ["N", 0.6667, 0.8333, 0.4956], ["N", 0.5, 0.0, 0.4956], ["N", 0.6667, 0.3333, 0.4956], ["N", 0.8333, 0.6667, 0.4956], ["N", 0.8333, 0.1667, 0.4956], ["Ga", 0.0, 0.5, 0.4566], ["Ga", 0.1667, 0.8333, 0.4566], ["Ga", 0.0, 0.0, 0.4566], ["Ga", 0.1667, 0.3333, 0.4566], ["Ga", 0.3333, 0.6667, 0.4566], ["Ga", 0.3333, 0.1667, 0.4566], ["Ga", 0.5, 0.5, 0.4566], ["Ga", 0.6667, 0.8333, 0.4566], ["Ga", 0.5, 0.0, 0.4566], ["Ga", 0.6667, 0.3333, 0.4566], ["Ga", 0.8333, 0.6667, 0.4566], ["Ga", 0.8333, 0.1667, 0.4566], ["N", 0.1667, 0.6667, 0.4438], ["N", 0.3333, 1.0, 0.4438], ["N", 0.1667, 0.1667, 0.4438], ["N", 0.3333, 0.5, 0.4438], ["N", 0.5, 0.8333, 0.4438], ["N", 0.5, 0.3333, 0.4438], ["N", 0.6667, 0.6667, 0.4438], ["N", 0.8333, 1.0, 0.4438], ["N", 0.6667, 0.1667, 0.4438], ["N", 0.8333, 0.5, 0.4438], ["N", 0.0, 0.8333, 0.4438], ["N", 1.0, 0.3333, 0.4438], ["Ga", 0.1667, 0.6667, 0.4047], ["Ga", 0.3333, 1.0, 0.4047], ["Ga", 0.1667, 0.1667, 0.4047], ["Ga", 0.3333, 0.5, 0.4047], ["Ga", 0.5, 0.8333, 0.4047], ["Ga", 0.5, 0.3333, 0.4047], ["Ga", 0.6667, 0.6667, 0.4047], ["Ga", 0.8333, 1.0, 0.4047], ["Ga", 0.6667, 0.1667, 0.4047], ["Ga", 0.8333, 0.5, 0.4047], ["Ga", 0.0, 0.8333, 0.4047], ["Ga", 1.0, 0.3333, 0.4047], ["N", 0.0, 0.5, 0.3919], ["N", 0.1667, 0.8333, 0.3919], ["N", 0.0, 0.0, 0.3919], ["N", 0.1667, 0.3333, 0.3919], ["N", 0.3333, 0.6667, 0.3919], ["N", 0.3333, 0.1667, 0.3919], ["N", 0.5, 0.5, 0.3919], ["N", 0.6667, 0.8333, 0.3919], ["N", 0.5, 0.0, 0.3919], ["N", 0.6667, 0.3333, 0.3919], ["N", 0.8333, 0.6667, 0.3919], ["N", 0.8333, 0.1667, 0.3919], ["Ga", 0.0, 0.5, 0.3528], ["Ga", 0.1667, 0.8333, 0.3528], ["Ga", 0.0, 0.0, 0.3528], ["Ga", 0.1667, 0.3333, 0.3528], ["Ga", 0.3333, 0.6667, 0.3528], ["Ga", 0.3333, 0.1667, 0.3528], ["Ga", 0.5, 0.5, 0.3528], ["Ga", 0.6667, 0.8333, 0.3528], ["Ga", 0.5, 0.0, 0.3528], ["Ga", 0.6667, 0.3333, 0.3528], ["Ga", 0.8333, 0.6667, 0.3528], ["Ga", 0.8333, 0.1667, 0.3528], ["N", 0.1667, 0.6667, 0.3401], ["N", 0.3333, 1.0, 0.3401], ["N", 0.1667, 0.1667, 0.3401], ["N", 0.3333, 0.5, 0.3401], ["N", 0.5, 0.8333, 0.3401], ["N", 0.5, 0.3333, 0.3401], ["N", 0.6667, 0.6667, 0.3401], ["N", 0.8333, 1.0, 0.3401], ["N", 0.6667, 0.1667, 0.3401], ["N", 0.8333, 0.5, 0.3401], ["N", 0.0, 0.8333, 0.3401], ["N", 1.0, 0.3333, 0.3401], ["H", 0.3333, 1.0, 0.3197], ["H", 0.1667, 0.1667, 0.3197], ["H", 0.3333, 0.5, 0.3197], ["H", 0.5, 0.8333, 0.3197], ["H", 0.6667, 0.6667, 0.3197], ["H", 0.6667, 0.1667, 0.3197], ["H", 0.8333, 0.5, 0.3197], ["H", 0.0, 0.8333, 0.3197], ["H", 1.0, 0.3333, 0.3197], ["Ga", 0.0034, 0.499, 0.0019], ["Ga", 0.1659, 0.8278, 0.9993], ["Ga", 0.9936, 0.9911, 0.997], ["Ga", 0.1651, 0.3298, 0.9985], ["Ga", 0.3326, 0.6653, 0.0019], ["Ga", 0.3371, 0.1712, 0.9983], ["Ga", 0.4991, 0.4988, 0.0027], ["Ga", 0.6673, 0.8284, 0.0008], ["Ga", 0.5055, 0.0026, 0.9992], ["Ga", 0.6635, 0.3356, 0.0021], ["Ga", 0.8317, 0.6626, 0.0021], ["Ga", 0.8339, 0.1657, 0.0017], ["N", 0.1672, 0.6669, 0.0145], ["N", 0.3347, 0.9994, 0.0099], ["N", 0.163, 0.1589, 0.0104], ["N", 0.3297, 0.4971, 0.0131], ["N", 0.5024, 0.8346, 0.012], ["N", 0.4961, 0.3305, 0.0151], ["N", 0.6656, 0.664, 0.0147], ["N", 0.8338, 0.9981, 0.0125], ["N", 0.6672, 0.1684, 0.0131], ["N", 0.8359, 0.4981, 0.0132], ["N", 0.0026, 0.8323, 0.0123], ["N", 0.9995, 0.3307, 0.0133], ["Ga", 0.1667, 0.6672, 0.0526], ["Ga", 0.3335, 0.0003, 0.0507], ["Ga", 0.166, 0.1651, 0.0505], ["Ga", 0.3323, 0.499, 0.052], ["Ga", 0.5008, 0.8339, 0.0517], ["Ga", 0.4989, 0.3325, 0.0529], ["Ga", 0.6664, 0.6663, 0.0528], ["Ga", 0.8343, 0.9996, 0.0517], ["Ga", 0.6667, 0.1669, 0.0521], ["Ga", 0.8339, 0.4999, 0.0523], ["Ga", 0.0011, 0.8342, 0.0515], ["Ga", 0.0005, 0.3331, 0.052], ["N", 0.0, 0.5, 0.0646], ["N", 0.1667, 0.8333, 0.0646], ["N", 0.0, 0.0, 0.0646], ["N", 0.1667, 0.3333, 0.0646], ["N", 0.3333, 0.6667, 0.0646], ["N", 0.3333, 0.1667, 0.0646], ["N", 0.5, 0.5, 0.0646], ["N", 0.6667, 0.8333, 0.0646], ["N", 0.5, 0.0, 0.0646], ["N", 0.6667, 0.3333, 0.0646], ["N", 0.8333, 0.6667, 0.0646], ["N", 0.8333, 0.1667, 0.0646], ["Ga", 0.0, 0.5, 0.1037], ["Ga", 0.1667, 0.8333, 0.1037], ["Ga", 0.0, 0.0, 0.1037], ["Ga", 0.1667, 0.3333, 0.1037], ["Ga", 0.3333, 0.6667, 0.1037], ["Ga", 0.3333, 0.1667, 0.1037], ["Ga", 0.5, 0.5, 0.1037], ["Ga", 0.6667, 0.8333, 0.1037], ["Ga", 0.5, 0.0, 0.1037], ["Ga", 0.6667, 0.3333, 0.1037], ["Ga", 0.8333, 0.6667, 0.1037], ["Ga", 0.8333, 0.1667, 0.1037], ["N", 0.1667, 0.6667, 0.1165], ["N", 0.3333, 1.0, 0.1165], ["N", 0.1667, 0.1667, 0.1165], ["N", 0.3333, 0.5, 0.1165], ["N", 0.5, 0.8333, 0.1165], ["N", 0.5, 0.3333, 0.1165], ["N", 0.6667, 0.6667, 0.1165], ["N", 0.8333, 1.0, 0.1165], ["N", 0.6667, 0.1667, 0.1165], ["N", 0.8333, 0.5, 0.1165], ["N", 0.0, 0.8333, 0.1165], ["N", 1.0, 0.3333, 0.1165], ["Ga", 0.1667, 0.6667, 0.1556], ["Ga", 0.3333, 1.0, 0.1556], ["Ga", 0.1667, 0.1667, 0.1556], ["Ga", 0.3333, 0.5, 0.1556], ["Ga", 0.5, 0.8333, 0.1556], ["Ga", 0.5, 0.3333, 0.1556], ["Ga", 0.6667, 0.6667, 0.1556], ["Ga", 0.8333, 1.0, 0.1556], ["Ga", 0.6667, 0.1667, 0.1556], ["Ga", 0.8333, 0.5, 0.1556], ["Ga", 0.0, 0.8333, 0.1556], ["Ga", 1.0, 0.3333, 0.1556], ["N", 0.0, 0.5, 0.1684], ["N", 0.1667, 0.8333, 0.1684], ["N", 0.0, 0.0, 0.1684], ["N", 0.1667, 0.3333, 0.1684], ["N", 0.3333, 0.6667, 0.1684], ["N", 0.3333, 0.1667, 0.1684], ["N", 0.5, 0.5, 0.1684], ["N", 0.6667, 0.8333, 0.1684], ["N", 0.5, 0.0, 0.1684], ["N", 0.6667, 0.3333, 0.1684], ["N", 0.8333, 0.6667, 0.1684], ["N", 0.8333, 0.1667, 0.1684], ["Ga", 0.0, 0.5, 0.2075], ["Ga", 0.1667, 0.8333, 0.2075], ["Ga", 0.0, 0.0, 0.2075], ["Ga", 0.1667, 0.3333, 0.2075], ["Ga", 0.3333, 0.6667, 0.2075], ["Ga", 0.3333, 0.1667, 0.2075], ["Ga", 0.5, 0.5, 0.2075], ["Ga", 0.6667, 0.8333, 0.2075], ["Ga", 0.5, 0.0, 0.2075], ["Ga", 0.6667, 0.3333, 0.2075], ["Ga", 0.8333, 0.6667, 0.2075], ["Ga", 0.8333, 0.1667, 0.2075], ["N", 0.1667, 0.6667, 0.2202], ["N", 0.3333, 1.0, 0.2202], ["N", 0.1667, 0.1667, 0.2202], ["N", 0.3333, 0.5, 0.2202], ["N", 0.5, 0.8333, 0.2202], ["N", 0.5, 0.3333, 0.2202], ["N", 0.6667, 0.6667, 0.2202], ["N", 0.8333, 1.0, 0.2202], ["N", 0.6667, 0.1667, 0.2202], ["N", 0.8333, 0.5, 0.2202], ["N", 0.0, 0.8333, 0.2202], ["N", 1.0, 0.3333, 0.2202], ["H", 0.3333, 1.0, 0.2406], ["H", 0.1667, 0.1667, 0.2406], ["H", 0.3333, 0.5, 0.2406], ["H", 0.5, 0.8333, 0.2406], ["H", 0.6667, 0.6667, 0.2406], ["H", 0.6667, 0.1667, 0.2406], ["H", 0.8333, 0.5, 0.2406], ["H", 0.0, 0.8333, 0.2406], ["H", 1.0, 0.3333, 0.2406], ["P", 0.5117, 0.3602, 0.9541], ["P", 0.9051, 0.2751, 0.7154], ["O", 0.2035, 0.784, 0.7277], ["O", 0.8156, 0.7243, 0.6734], ["O", 0.2967, 0.6089, 0.8762], ["O", 0.3254, 0.3225, 0.6331], ["O", 0.4997, 0.565, 0.8873], ["O", 0.1342, 0.8662, 0.6877], ["O", 0.8187, 0.1559, 0.9641], ["O", 0.2513, 0.5779, 0.6921], ["P", 0.2052, 0.2171, 0.7953], ["Sc", 0.8873, 0.9156, 0.7893], ["O", 0.0828, 0.2728, 0.6458], ["O", 0.943, 0.3632, 0.9072], ["O", 0.2831, 0.3414, 0.6805], ["O", 0.3699, 0.8743, 0.6882], ["O", 0.3599, 0.2699, 0.7947], ["O", 0.3102, 0.6722, 0.9655], ["O", 0.8774, 0.9905, 0.6716], ["Sc", 0.6713, 0.5637, 0.9013], ["O", 0.337, 0.7048, 0.5948], ["P", 0.9615, 0.7028, 0.8674], ["O", 0.9914, 0.6071, 0.8492], ["O", 0.6877, 0.8352, 0.7723], ["O", 0.5222, 0.7247, 0.733], ["O", 0.7002, 0.4901, 0.6963], ["Sc", 0.9398, 0.3326, 0.6251], ["O", 0.6286, 0.4787, 0.6537], ["O", 0.7076, 0.2367, 0.9312], ["Sc", 0.005, 0.9087, 0.6672], ["P", 0.7855, 0.3047, 0.9034], ["O", 0.2156, 0.3865, 0.5963], ["O", 0.9881, 0.4731, 0.5988], ["O", 0.947, 0.0392, 0.7559], ["O", 0.1761, 0.3115, 0.8157], ["O", 0.8154, 0.6695, 0.9661], ["P", 0.4562, 0.7287, 0.6132], ["O", 0.1722, 0.6157, 0.9246], ["O", 0.0115, 0.9657, 0.5961], ["O", 0.016, 0.3558, 0.6928], ["Sc", 0.1137, 0.3992, 0.9331], ["O", 0.7297, 0.6879, 0.7393], ["O", 0.1358, 0.8241, 0.5938], ["O", 0.8569, 0.181, 0.5995], ["O", 0.5249, 0.2455, 0.6818], ["Sc", 0.9279, 0.9626, 0.8567], ["O", 0.5542, 0.0332, 0.9619], ["O", 0.077, 0.5488, 0.7496], ["P", 0.77, 0.0284, 0.6782], ["O", 0.0749, 0.5169, 0.6537], ["O", 0.0707, 0.3853, 0.8533], ["O", 0.4988, 0.0162, 0.5938], ["P", 0.6795, 0.5949, 0.677], ["O", 0.383, 0.2165, 0.9622], ["O", 0.6431, 0.3648, 0.9668], ["O", 0.0006, 0.2685, 0.738], ["O", 0.1386, 0.3163, 0.9632], ["Sc", 0.3425, 0.2238, 0.704], ["P", 0.6824, 0.0086, 0.891], ["P", 0.1494, 0.3111, 0.8472], ["O", 0.7478, 0.4092, 0.8949], ["O", 0.4408, 0.3341, 0.7333], ["P", 0.6092, 0.7093, 0.7549], ["O", 0.7263, 0.1725, 0.885], ["O", 0.4023, 0.5753, 0.6267], ["O", 0.9391, 0.6677, 0.7339], ["P", 0.3511, 0.4314, 0.6113], ["O", 0.5589, 0.6164, 0.6841], ["O", 0.8155, 0.3286, 0.7239], ["Sc", 0.5194, 0.9944, 0.6575], ["O", 0.8049, 0.994, 0.8829], ["O", 0.6237, 0.9087, 0.686], ["O", 0.8039, 0.6545, 0.8711], ["O", 0.5932, 0.7756, 0.5982], ["O", 0.1685, 0.2648, 0.7677], ["O", 0.3307, 0.0388, 0.7168], ["P", 0.4916, 0.1429, 0.6053], ["P", 0.3447, 0.5067, 0.8835], ["O", 0.6957, 0.0107, 0.9241], ["Sc", 0.0908, 0.5589, 0.8779], ["P", 0.0637, 0.1704, 0.7446], ["P", 0.8231, 0.6401, 0.7558], ["O", 0.4712, 0.8162, 0.6377], ["O", 0.8683, 0.7018, 0.5954], ["P", 0.6901, 0.104, 0.9465], ["O", 0.8937, 0.7395, 0.7785], ["O", 0.5365, 0.3892, 0.9247], ["P", 0.8049, 0.791, 0.9528], ["O", 0.4738, 0.4541, 0.5944], ["O", 0.8372, 0.9302, 0.8242], ["O", 0.0166, 0.8256, 0.6347], ["O", 0.5245, 0.5755, 0.7708], ["O", 0.1412, 0.1539, 0.722], ["O", 0.6812, 0.8043, 0.9647], ["O", 0.4822, 0.1191, 0.6354], ["P", 0.2619, 0.8981, 0.7038], ["O", 0.0876, 0.1641, 0.8572], ["O", 0.4913, 0.4779, 0.9665], ["Sc", 0.5141, 0.3916, 0.7667], ["P", 0.2017, 0.258, 0.6562], ["O", 0.0286, 0.8539, 0.8577], ["P", 0.1024, 0.514, 0.6823], ["Sc", 0.4584, 0.715, 0.6961], ["O", 0.0267, 0.6888, 0.8938], ["P", 0.6579, 0.372, 0.6725], ["O", 0.6234, 0.2813, 0.5972], ["O", 0.7729, 0.3573, 0.6612], ["O", 0.7369, 0.1052, 0.6568], ["O", 0.2558, 0.4146, 0.9069], ["O", 0.3046, 0.3991, 0.8584], ["O", 0.3602, 0.1446, 0.5955], ["P", 0.1741, 0.6584, 0.9534], ["O", 0.8242, 0.1195, 0.7051], ["O", 0.1604, 0.7845, 0.962], ["O", 0.9406, 0.9302, 0.9609], ["O", 0.0325, 0.5855, 0.6996], ["P", 0.008, 0.8287, 0.6048], ["O", 0.0455, 0.5192, 0.9651], ["O", 0.1076, 0.0655, 0.7999], ["O", 0.1722, 0.1088, 0.6611], ["P", 0.0636, 0.6365, 0.7297], ["O", 0.7326, 0.4899, 0.7637], ["O", 0.5395, 0.9154, 0.8828], ["O", 0.7755, 0.75, 0.9236]]}, "structure_after_r2scan": {"lattice_angstrom": [[9.567, 5.524, 0.0], [-9.567, 5.524, 0.0], [0.0, 0.0, 50.077]], "sites_fractional": [["Ga", 0.9988, 0.4978, 0.5635], ["Ga", 0.1639, 0.8325, 0.5588], ["Ga", 0.9984, 0.9986, 0.5598], ["Ga", 0.17, 0.3405, 0.5597], ["Ga", 0.3309, 0.6711, 0.5582], ["Ga", 0.334, 0.1643, 0.5595], ["Ga", 0.4995, 0.497, 0.5579], ["Ga", 0.6596, 0.8293, 0.5615], ["Ga", 0.5014, 0.0022, 0.5577], ["Ga", 0.6654, 0.3301, 0.5606], ["Ga", 0.8361, 0.6688, 0.5594], ["Ga", 0.8364, 0.1708, 0.5643], ["N", 0.1618, 0.6645, 0.5475], ["N", 0.331, 0.9976, 0.5463], ["N", 0.1679, 0.1697, 0.5488], ["N", 0.3366, 0.5059, 0.5466], ["N", 0.5008, 0.8354, 0.5466], ["N", 0.5, 0.3313, 0.5466], ["N", 0.6663, 0.6668, 0.5482], ["N", 0.8287, 0.9978, 0.5497], ["N", 0.6717, 0.1685, 0.5472], ["N", 0.8313, 0.4984, 0.5488], ["N", 0.9992, 0.8347, 0.5454], ["N", 0.0022, 0.3341, 0.548], ["Ga", 0.1647, 0.6656, 0.5086], ["Ga", 0.3326, 0.9993, 0.5079], ["Ga", 0.1668, 0.1672, 0.5089], ["Ga", 0.3334, 0.5007, 0.5079], ["Ga", 0.5007, 0.8339, 0.508], ["Ga", 0.5007, 0.3327, 0.5081], ["Ga", 0.6673, 0.6675, 0.5087], ["Ga", 0.8321, 0.0004, 0.5097], ["Ga", 0.6688, 0.1677, 0.5087], ["Ga", 0.8335, 0.4994, 0.5093], ["Ga", 0.0, 0.8336, 0.5076], ["Ga", 0.9995, 0.3334, 0.5093], ["N", 0.0, 0.5, 0.4956], ["N", 0.1667, 0.8333, 0.4956], ["N", 0.0, 0.0, 0.4956], ["N", 0.1667, 0.3333, 0.4956], ["N", 0.3333, 0.6667, 0.4956], ["N", 0.3333, 0.1667, 0.4956], ["N", 0.5, 0.5, 0.4956], ["N", 0.6667, 0.8333, 0.4956], ["N", 0.5, 0.0, 0.4956], ["N", 0.6667, 0.3333, 0.4956], ["N", 0.8333, 0.6667, 0.4956], ["N", 0.8333, 0.1667, 0.4956], ["Ga", 0.0, 0.5, 0.4566], ["Ga", 0.1667, 0.8333, 0.4566], ["Ga", 0.0, 0.0, 0.4566], ["Ga", 0.1667, 0.3333, 0.4566], ["Ga", 0.3333, 0.6667, 0.4566], ["Ga", 0.3333, 0.1667, 0.4566], ["Ga", 0.5, 0.5, 0.4566], ["Ga", 0.6667, 0.8333, 0.4566], ["Ga", 0.5, 0.0, 0.4566], ["Ga", 0.6667, 0.3333, 0.4566], ["Ga", 0.8333, 0.6667, 0.4566], ["Ga", 0.8333, 0.1667, 0.4566], ["N", 0.1667, 0.6667, 0.4438], ["N", 0.3333, 1.0, 0.4438], ["N", 0.1667, 0.1667, 0.4438], ["N", 0.3333, 0.5, 0.4438], ["N", 0.5, 0.8333, 0.4438], ["N", 0.5, 0.3333, 0.4438], ["N", 0.6667, 0.6667, 0.4438], ["N", 0.8333, 1.0, 0.4438], ["N", 0.6667, 0.1667, 0.4438], ["N", 0.8333, 0.5, 0.4438], ["N", 0.0, 0.8333, 0.4438], ["N", 1.0, 0.3333, 0.4438], ["Ga", 0.1667, 0.6667, 0.4047], ["Ga", 0.3333, 1.0, 0.4047], ["Ga", 0.1667, 0.1667, 0.4047], ["Ga", 0.3333, 0.5, 0.4047], ["Ga", 0.5, 0.8333, 0.4047], ["Ga", 0.5, 0.3333, 0.4047], ["Ga", 0.6667, 0.6667, 0.4047], ["Ga", 0.8333, 1.0, 0.4047], ["Ga", 0.6667, 0.1667, 0.4047], ["Ga", 0.8333, 0.5, 0.4047], ["Ga", 0.0, 0.8333, 0.4047], ["Ga", 1.0, 0.3333, 0.4047], ["N", 0.0, 0.5, 0.3919], ["N", 0.1667, 0.8333, 0.3919], ["N", 0.0, 0.0, 0.3919], ["N", 0.1667, 0.3333, 0.3919], ["N", 0.3333, 0.6667, 0.3919], ["N", 0.3333, 0.1667, 0.3919], ["N", 0.5, 0.5, 0.3919], ["N", 0.6667, 0.8333, 0.3919], ["N", 0.5, 0.0, 0.3919], ["N", 0.6667, 0.3333, 0.3919], ["N", 0.8333, 0.6667, 0.3919], ["N", 0.8333, 0.1667, 0.3919], ["Ga", 0.0, 0.5, 0.3528], ["Ga", 0.1667, 0.8333, 0.3528], ["Ga", 0.0, 0.0, 0.3528], ["Ga", 0.1667, 0.3333, 0.3528], ["Ga", 0.3333, 0.6667, 0.3528], ["Ga", 0.3333, 0.1667, 0.3528], ["Ga", 0.5, 0.5, 0.3528], ["Ga", 0.6667, 0.8333, 0.3528], ["Ga", 0.5, 0.0, 0.3528], ["Ga", 0.6667, 0.3333, 0.3528], ["Ga", 0.8333, 0.6667, 0.3528], ["Ga", 0.8333, 0.1667, 0.3528], ["N", 0.1667, 0.6667, 0.3401], ["N", 0.3333, 1.0, 0.3401], ["N", 0.1667, 0.1667, 0.3401], ["N", 0.3333, 0.5, 0.3401], ["N", 0.5, 0.8333, 0.3401], ["N", 0.5, 0.3333, 0.3401], ["N", 0.6667, 0.6667, 0.3401], ["N", 0.8333, 1.0, 0.3401], ["N", 0.6667, 0.1667, 0.3401], ["N", 0.8333, 0.5, 0.3401], ["N", 0.0, 0.8333, 0.3401], ["N", 1.0, 0.3333, 0.3401], ["H", 0.3333, 1.0, 0.3197], ["H", 0.1667, 0.1667, 0.3197], ["H", 0.3333, 0.5, 0.3197], ["H", 0.5, 0.8333, 0.3197], ["H", 0.6667, 0.6667, 0.3197], ["H", 0.6667, 0.1667, 0.3197], ["H", 0.8333, 0.5, 0.3197], ["H", 0.0, 0.8333, 0.3197], ["H", 1.0, 0.3333, 0.3197], ["Ga", 0.004, 0.4997, 0.0016], ["Ga", 0.1663, 0.8293, 0.9996], ["Ga", 0.9954, 0.9929, 0.9972], ["Ga", 0.1652, 0.3302, 0.9983], ["Ga", 0.3337, 0.6664, 0.0019], ["Ga", 0.3383, 0.1727, 0.9981], ["Ga", 0.4992, 0.4997, 0.0025], ["Ga", 0.669, 0.8299, 0.0005], ["Ga", 0.5052, 0.0039, 0.9993], ["Ga", 0.664, 0.337, 0.0019], ["Ga", 0.8322, 0.6638, 0.0017], ["Ga", 0.8332, 0.1644, 0.001], ["N", 0.1678, 0.6675, 0.0145], ["N", 0.3351, 0.0007, 0.0102], ["N", 0.1646, 0.1604, 0.0105], ["N", 0.3299, 0.4979, 0.0131], ["N", 0.5037, 0.8361, 0.0119], ["N", 0.4968, 0.3318, 0.0151], ["N", 0.6661, 0.6648, 0.0145], ["N", 0.8349, 0.9989, 0.0127], ["N", 0.6683, 0.1699, 0.0129], ["N", 0.8368, 0.4996, 0.013], ["N", 0.003, 0.833, 0.0124], ["N", 0.9987, 0.3306, 0.0128], ["Ga", 0.1666, 0.6672, 0.0526], ["Ga", 0.3335, 0.0006, 0.0508], ["Ga", 0.1662, 0.1654, 0.0505], ["Ga", 0.3322, 0.499, 0.0519], ["Ga", 0.501, 0.8341, 0.0516], ["Ga", 0.499, 0.3327, 0.0528], ["Ga", 0.6664, 0.6664, 0.0526], ["Ga", 0.8343, 0.9998, 0.0516], ["Ga", 0.667, 0.1672, 0.0519], ["Ga", 0.834, 0.5002, 0.0521], ["Ga", 0.001, 0.8342, 0.0515], ["Ga", 0.0002, 0.3329, 0.0518], ["N", 0.0, 0.5, 0.0646], ["N", 0.1667, 0.8333, 0.0646], ["N", 0.0, 0.0, 0.0646], ["N", 0.1667, 0.3333, 0.0646], ["N", 0.3333, 0.6667, 0.0646], ["N", 0.3333, 0.1667, 0.0646], ["N", 0.5, 0.5, 0.0646], ["N", 0.6667, 0.8333, 0.0646], ["N", 0.5, 0.0, 0.0646], ["N", 0.6667, 0.3333, 0.0646], ["N", 0.8333, 0.6667, 0.0646], ["N", 0.8333, 0.1667, 0.0646], ["Ga", 0.0, 0.5, 0.1037], ["Ga", 0.1667, 0.8333, 0.1037], ["Ga", 0.0, 0.0, 0.1037], ["Ga", 0.1667, 0.3333, 0.1037], ["Ga", 0.3333, 0.6667, 0.1037], ["Ga", 0.3333, 0.1667, 0.1037], ["Ga", 0.5, 0.5, 0.1037], ["Ga", 0.6667, 0.8333, 0.1037], ["Ga", 0.5, 0.0, 0.1037], ["Ga", 0.6667, 0.3333, 0.1037], ["Ga", 0.8333, 0.6667, 0.1037], ["Ga", 0.8333, 0.1667, 0.1037], ["N", 0.1667, 0.6667, 0.1165], ["N", 0.3333, 1.0, 0.1165], ["N", 0.1667, 0.1667, 0.1165], ["N", 0.3333, 0.5, 0.1165], ["N", 0.5, 0.8333, 0.1165], ["N", 0.5, 0.3333, 0.1165], ["N", 0.6667, 0.6667, 0.1165], ["N", 0.8333, 1.0, 0.1165], ["N", 0.6667, 0.1667, 0.1165], ["N", 0.8333, 0.5, 0.1165], ["N", 0.0, 0.8333, 0.1165], ["N", 1.0, 0.3333, 0.1165], ["Ga", 0.1667, 0.6667, 0.1556], ["Ga", 0.3333, 1.0, 0.1556], ["Ga", 0.1667, 0.1667, 0.1556], ["Ga", 0.3333, 0.5, 0.1556], ["Ga", 0.5, 0.8333, 0.1556], ["Ga", 0.5, 0.3333, 0.1556], ["Ga", 0.6667, 0.6667, 0.1556], ["Ga", 0.8333, 1.0, 0.1556], ["Ga", 0.6667, 0.1667, 0.1556], ["Ga", 0.8333, 0.5, 0.1556], ["Ga", 0.0, 0.8333, 0.1556], ["Ga", 1.0, 0.3333, 0.1556], ["N", 0.0, 0.5, 0.1684], ["N", 0.1667, 0.8333, 0.1684], ["N", 0.0, 0.0, 0.1684], ["N", 0.1667, 0.3333, 0.1684], ["N", 0.3333, 0.6667, 0.1684], ["N", 0.3333, 0.1667, 0.1684], ["N", 0.5, 0.5, 0.1684], ["N", 0.6667, 0.8333, 0.1684], ["N", 0.5, 0.0, 0.1684], ["N", 0.6667, 0.3333, 0.1684], ["N", 0.8333, 0.6667, 0.1684], ["N", 0.8333, 0.1667, 0.1684], ["Ga", 0.0, 0.5, 0.2075], ["Ga", 0.1667, 0.8333, 0.2075], ["Ga", 0.0, 0.0, 0.2075], ["Ga", 0.1667, 0.3333, 0.2075], ["Ga", 0.3333, 0.6667, 0.2075], ["Ga", 0.3333, 0.1667, 0.2075], ["Ga", 0.5, 0.5, 0.2075], ["Ga", 0.6667, 0.8333, 0.2075], ["Ga", 0.5, 0.0, 0.2075], ["Ga", 0.6667, 0.3333, 0.2075], ["Ga", 0.8333, 0.6667, 0.2075], ["Ga", 0.8333, 0.1667, 0.2075], ["N", 0.1667, 0.6667, 0.2202], ["N", 0.3333, 1.0, 0.2202], ["N", 0.1667, 0.1667, 0.2202], ["N", 0.3333, 0.5, 0.2202], ["N", 0.5, 0.8333, 0.2202], ["N", 0.5, 0.3333, 0.2202], ["N", 0.6667, 0.6667, 0.2202], ["N", 0.8333, 1.0, 0.2202], ["N", 0.6667, 0.1667, 0.2202], ["N", 0.8333, 0.5, 0.2202], ["N", 0.0, 0.8333, 0.2202], ["N", 1.0, 0.3333, 0.2202], ["H", 0.3333, 1.0, 0.2406], ["H", 0.1667, 0.1667, 0.2406], ["H", 0.3333, 0.5, 0.2406], ["H", 0.5, 0.8333, 0.2406], ["H", 0.6667, 0.6667, 0.2406], ["H", 0.6667, 0.1667, 0.2406], ["H", 0.8333, 0.5, 0.2406], ["H", 0.0, 0.8333, 0.2406], ["H", 1.0, 0.3333, 0.2406], ["P", 0.5128, 0.3639, 0.954], ["P", 0.9021, 0.2919, 0.718], ["O", 0.2059, 0.8096, 0.7283], ["O", 0.8186, 0.7567, 0.6795], ["O", 0.3252, 0.6476, 0.8793], ["O", 0.3259, 0.3343, 0.6337], ["O", 0.52, 0.5901, 0.8897], ["O", 0.1416, 0.883, 0.6862], ["O", 0.8076, 0.1344, 0.9637], ["O", 0.2541, 0.6072, 0.6946], ["P", 0.2115, 0.2498, 0.7978], ["Sc", 0.8966, 0.9417, 0.7944], ["O", 0.0831, 0.2878, 0.6452], ["O", 0.95, 0.3687, 0.909], ["O", 0.2796, 0.3664, 0.6806], ["O", 0.3809, 0.904, 0.6905], ["O", 0.3654, 0.3019, 0.7959], ["O", 0.3114, 0.6732, 0.9655], ["O", 0.8833, 0.0168, 0.6708], ["Sc", 0.6851, 0.5728, 0.9023], ["O", 0.3413, 0.7148, 0.5946], ["P", 0.9727, 0.7248, 0.8722], ["O", 0.0308, 0.657, 0.8527], ["O", 0.6961, 0.8623, 0.7785], ["O", 0.5361, 0.7709, 0.738], ["O", 0.6995, 0.5141, 0.6992], ["Sc", 0.9414, 0.3445, 0.6254], ["O", 0.6347, 0.5229, 0.6568], ["O", 0.7161, 0.2428, 0.9329], ["Sc", 0.0062, 0.9275, 0.6681], ["P", 0.794, 0.3137, 0.9052], ["O", 0.2201, 0.397, 0.5961], ["O", 0.9941, 0.4845, 0.5989], ["O", 0.9564, 0.0551, 0.7591], ["O", 0.1871, 0.3493, 0.8177], ["O", 0.8201, 0.6743, 0.9657], ["P", 0.4599, 0.7391, 0.6133], ["O", 0.1776, 0.6252, 0.9247], ["O", 0.0056, 0.9704, 0.5959], ["O", 0.0255, 0.3785, 0.6977], ["Sc", 0.122, 0.4056, 0.9332], ["O", 0.7396, 0.7278, 0.7427], ["O", 0.1314, 0.8311, 0.595], ["O", 0.8569, 0.1921, 0.5997], ["O", 0.51, 0.2821, 0.6814], ["Sc", 0.9575, 0.0047, 0.8617], ["O", 0.546, 0.0381, 0.9621], ["O", 0.0761, 0.5757, 0.7513], ["P", 0.7756, 0.0515, 0.6791], ["O", 0.07, 0.5246, 0.6568], ["O", 0.0919, 0.4252, 0.8562], ["O", 0.4994, 0.024, 0.5942], ["P", 0.6819, 0.6263, 0.6819], ["O", 0.3847, 0.2194, 0.962], ["O", 0.6446, 0.3702, 0.9668], ["O", 0.9817, 0.2785, 0.7428], ["O", 0.1382, 0.3146, 0.963], ["Sc", 0.3385, 0.2538, 0.706], ["P", 0.7008, 0.0243, 0.8905], ["P", 0.1706, 0.3518, 0.8493], ["O", 0.7567, 0.4189, 0.897], ["O", 0.4406, 0.3637, 0.7354], ["P", 0.6186, 0.7443, 0.7594], ["O", 0.7298, 0.1838, 0.8861], ["O", 0.4055, 0.5865, 0.6267], ["O", 0.945, 0.7023, 0.7355], ["P", 0.3541, 0.442, 0.6116], ["O", 0.5607, 0.6446, 0.6902], ["O", 0.8058, 0.3411, 0.7239], ["Sc", 0.5225, 0.0048, 0.6579], ["O", 0.842, 0.0352, 0.8899], ["O", 0.6293, 0.9288, 0.6864], ["O", 0.812, 0.6596, 0.8713], ["O", 0.5963, 0.7841, 0.5982], ["O", 0.1663, 0.2908, 0.7704], ["O", 0.3231, 0.064, 0.7168], ["P", 0.4933, 0.1511, 0.6058], ["P", 0.3672, 0.5397, 0.8854], ["O", 0.6615, 0.002, 0.9229], ["Sc", 0.1172, 0.5945, 0.8809], ["P", 0.0607, 0.1927, 0.7478], ["P", 0.8311, 0.6739, 0.7581], ["O", 0.4765, 0.8297, 0.6373], ["O", 0.865, 0.7062, 0.5955], ["P", 0.6811, 0.1001, 0.9464], ["O", 0.9042, 0.7684, 0.7813], ["O", 0.5377, 0.393, 0.9247], ["P", 0.812, 0.7982, 0.9528], ["O", 0.4758, 0.4618, 0.5947], ["O", 0.8566, 0.9579, 0.8301], ["O", 0.0035, 0.8341, 0.6355], ["O", 0.5296, 0.6041, 0.7728], ["O", 0.1383, 0.1902, 0.7238], ["O", 0.6866, 0.8092, 0.9644], ["O", 0.4857, 0.1301, 0.6359], ["P", 0.2647, 0.923, 0.7043], ["O", 0.1129, 0.2064, 0.8597], ["O", 0.4909, 0.4808, 0.9663], ["Sc", 0.5211, 0.4206, 0.7683], ["P", 0.2017, 0.2766, 0.6569], ["O", 0.0378, 0.8816, 0.8672], ["P", 0.1033, 0.5337, 0.6854], ["Sc", 0.4619, 0.7451, 0.7016], ["O", 0.0189, 0.693, 0.8991], ["P", 0.651, 0.4021, 0.6739], ["O", 0.6251, 0.2883, 0.5972], ["O", 0.7594, 0.3792, 0.6622], ["O", 0.7399, 0.1293, 0.6582], ["O", 0.2717, 0.4396, 0.9074], ["O", 0.3282, 0.4416, 0.8588], ["O", 0.3618, 0.1523, 0.5958], ["P", 0.1765, 0.6624, 0.9537], ["O", 0.8312, 0.1381, 0.7062], ["O", 0.163, 0.788, 0.9624], ["O", 0.9471, 0.9362, 0.9611], ["O", 0.0296, 0.6057, 0.7015], ["P", 0.0017, 0.8345, 0.6055], ["O", 0.0481, 0.5217, 0.9648], ["O", 0.1159, 0.0996, 0.8039], ["O", 0.1726, 0.1286, 0.6628], ["P", 0.0644, 0.6636, 0.7313], ["O", 0.7394, 0.5221, 0.7644], ["O", 0.5817, 0.9266, 0.8749], ["O", 0.7872, 0.7626, 0.9234]]}, "definitions": "The barrier for holes is the channel's valence edge less the insulator's, and that for electrons is the insulator's conduction edge less the channel's. By our own rule, the glass's valence edge passes over one filled level for every 20 anions, which in oxides usually puts it 0.2 to 0.7 eV under the highest, and with nitrogen can put it further. Its conduction edge passes over up to as many empty levels that are spread over fewer than ten atoms.", "run_times": ["r²SCAN and HSE06 on the channel's crystal (4 atoms): 11 s on 16 vCPUs (Intel Xeon).", "melt, quench and vibrations of the glass with PET-MAD, 6 runs (109 atoms): 4,209 to 4,578 s each on 4 vCPUs (AMD EPYC).", "r²SCAN relaxation of the glass in the DFT code, 5 runs (109 atoms): 296 to 672 s each on 16 vCPUs (AMD EPYC, Intel Xeon).", "levels of the glass in the DFT code, once with HSE06 and twice with dielectric-dependent PBE0, 5 runs (109 atoms): 243 to 1,082 s each on 16 vCPUs (AMD EPYC, Intel Xeon).", "r²SCAN relaxation of the glass in the DFT code, with no result: 1,463 s on 16 vCPUs (AMD EPYC).", "melt and quench of the insulator on the channel with PET-MAD, 10 runs (292 atoms): 1,144 to 2,740 s each on 16 vCPUs (AMD EPYC).", "r²SCAN relaxation of the stack in the DFT code, 10 runs (382 atoms): 506 to 1,544 s each on 16 vCPUs (Intel Xeon)."]}